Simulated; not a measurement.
{"formula": "EuF3", "space_group": "Pnma", "property": "effective masses", "method": {"name": "r²SCAN without spin–orbit coupling or phonons, as the bare bands' conductivity masses, averaged over each edge's carriers at 300 K", "program": "The DFT code and BoltzTraP2 26.3.1", "known_error": "We have no test on magnets or on bands as narrow as its electrons' and holes', whose masses depend strongly on the functional, and whose real carriers often hop as small polarons."}, "notes": ["A carrier's mass is the harmonic mean over directions.", "The distance to the next band is the least at one k-point, among the states within 0.1 eV of the edge.", "The masses are averaged over magnetic domains.", "A density-of-states mass is that of one band with both spins which would hold as many carriers.", "Spin–orbit coupling on its heavy atoms can change the masses markedly.", "The moments are held in their order, which a real crystal may have lost at 300 K. Another order, even of nearly the same energy, can halve or double a heavy mass.", "Values are capped at 50 mₑ. A heavier mass is only rough, and the interpolation's noise can make it far too light.", "Coordinates of k are in the reciprocal axes of the conventional cell.", "The remaining notes are on the crystal's structure and ground state.", "r²SCAN puts Eu's filled 4f levels too high, which narrows the gap of a compound of divalent Eu or closes it, and its volume can be 5% too small. It also binds trivalent Eu too weakly, by about 0.6 eV for each Eu atom beyond its usual error, in our test against measurement.", "Beside the open 4f shell of trivalent Ce, Eu or Yb, the gap in r²SCAN usually opens at the 4f levels, and was 4 to 8 times too narrow in our tests on five oxides.", "r²SCAN can choose the wrong magnetic order, or give one to a crystal that really has none."], "caution": "Some of these results are doubtful; see the notes after them.", "structure": {"cell": {"a": 6.64, "b": 7.017, "c": 4.368}, "sites": [["Eu", "4c", 0.133, 0.25, 0.0642], ["F", "4c", 0.4817, 0.25, 0.9267], ["F", "8d", 0.1652, 0.5657, 0.8961]], "relaxed_in": "r²SCAN", "starting_structure": "a measured one from the Crystallography Open Database"}, "values": {"electron_mass_mₑ": "over 50", "electron_masses_by_direction_mₑ": {"along c": 36, "along b": "over 50", "along a": "over 50"}, "electron_density_of_states_mass_mₑ": 26, "effective_density_of_conduction_states_at_300_K_per_cm3": 3.3e+21, "conduction_bottom_at": "Γ", "distance_to_the_next_conduction_band_of_its_spin_eV": 0.0, "distance_to_the_conduction_bottom_of_the_other_spin_eV": 3.74, "hole_mass_mₑ": 26, "hole_masses_by_direction_mₑ": {"along c": 16, "along a": 31, "along b": 46}, "hole_density_of_states_mass_mₑ": 12, "effective_density_of_valence_states_at_300_K_per_cm3": 9.8e+20, "valence_top_at": "zone-boundary point k = (0, 0.5, 0.5)", "distance_to_the_next_valence_band_of_its_spin_eV": 0.0, "distance_to_the_valence_top_of_the_other_spin_eV": 1.13}, "ground_state": {"method": "r²SCAN", "program": "dft", "energy_above_hull_meV_per_atom": 0, "magnetic_order": "ferromagnetic", "kind_of_order_is_decided_in_this_method": false}, "notes_on_the_results": {"notes": ["Electrons, whose edge lies at Γ: 36.0 mₑ along c, 120 along b and 220 along a, with a harmonic mean of 73. Their density-of-states mass, that of one band with both spins which would hold as many carriers as all their valleys do, is 26.1 mₑ. At the edge's own wavevector, the next band of its spin lies 0.01 eV higher. Among the states within 0.1 eV of the edge, that vertical distance falls to zero. The other spin's edge lies about 3.74 eV higher.", "HSE06 puts the valence top at Γ, so the holes' masses may differ from these.", "The gap of these bands, 0.76 eV, is well under HSE06's, 4.98, so their edges may be other states than the real ones, or have other shapes.", "The remaining notes are on the crystal's structure and ground state.", "Its Eu has a moment of about 6 μB, which marks it as trivalent, or nearly so. The real trivalent ion has no moment in its ground state, since its orbital moment, which is left out here, cancels its spin. r²SCAN also puts its one empty majority-spin 4f level at or just above the Fermi level, which closes any real gap or makes it far too narrow.", "The magnetic order is undecided, since the lowest states are too close to rank with confidence.", "The gap depends on the order: in r²SCAN and on the same k-points, another state, with opposed spins and no net moment, has a gap that is 0.08 eV wider.", "A distortion to a lower symmetry strains the crystal by up to 0.4% and shifts atoms by up to 0.03 Å, which is averaged out in the structure that is given."]}, "run_times": {"this_property": ["r²SCAN single point with band energies, 4 runs (16 atoms, 180 k-points, spin-polarised): from 24 s (bands at 80 k-points) to 45 s (bands at 320 k-points) on 16 vCPUs (AMD EPYC), summing to 2.2 min.", "BoltzTraP2, band interpolation and Boltzmann transport (16 atoms, 16 bands, 157 irreducible k-points): 9 s on 4 vCPUs (AMD EPYC).", "Together these used 36 vCPU-minutes."]}}